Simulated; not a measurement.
{"formula": "KAgF4", "space_group": "I4/mcm", "property": "Bader charges", "method": {"name": "r²SCAN, with Bader's analysis of the density", "program": "our DFT code", "known_error": "In our tests on over 100 crystals, our DFT code's and VASP's mean charges of an element differed by 0.01 e in the median, and by about 0.3 e at most, in perchlorates, where our DFT code's match a calculation with all the electrons."}, "notes": ["A Bader charge is not an oxidation state: in a salt it's usually smaller, and in an alloy it also counts how the atoms share the space.", "Our own script averages the atoms' charges, and gives any maximum of the density on a bond between two like atoms of a non-metal or metalloid to those atoms.", "The remaining notes are on the crystal's structure and ground state.", "In our tests on oxides and fluorides of Cu or Ag that is beyond divalent, the gap in r²SCAN was typically 45 to 65% narrower than HSE06's, which may itself be too wide."], "structure": {"cell": {"a": 5.821, "c": 11.643}, "sites": [["K", "4a", 0, 0, 0.25], ["Ag", "4d", 0, 0.5, 0], ["F", "16l", 0.1679, 0.6679, 0.1146]], "relaxed_in": "r²SCAN", "starting_structure": "a measured one from the Crystallography Open Database"}, "values": {"mean_charges_e": {"K": 0.91, "Ag": 1.53, "F": -0.61}, "mean_basin_volumes_Å3": {"K": 18.5, "Ag": 15.0, "F": 15.9}}, "ground_state": {"method": "r²SCAN", "program": "our DFT code", "energy_above_hull_meV_per_atom": 0, "magnetic_order": "none"}, "run_times": {"this_property": ["Our DFT code, r²SCAN single point with Bader charges (12 atoms, 200 k-points): 13 s on 4 vCPUs (AMD EPYC)."]}}